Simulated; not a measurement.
{"formula": "ErVO4", "space_group": "I4_1/amd", "property": "surface energy and band edges", "of": {"face": "(1 0 1)", "termination": "Er, with 2 O at 0.35 Å beneath it as cut"}, "method": {"name": "r²SCAN on a slab, with HSE06 for the band edges that are marked so", "program": "our DFT code", "known_error": "In our tests on ten faces, ionisation energies were on average 0.4 eV off in HSE06 and 0.8 in r²SCAN, and up to 1.1 and 1.7 too low (MgO), and seven faces' affinities 0.3 and 0.4 eV off on average, and up to 0.9 and 1.2; the surface energy is untested."}, "notes": ["The band edges are the crystal's own, and leave out the face's states in the gap.", "The cut breaks 18.0 Er–O (2.27 to 2.41 Å) bonds per nm², for the two new faces together.", "The band edges leave out the 4f levels of Er, which may really lie in the gap and set the ionisation energy or the affinity.", "The slab is bare and stoichiometric. A learned potential (PET-OMat) chose its cut and starting positions, from which r²SCAN relaxed it, with its middle held. A reconstruction may have been missed.", "The remaining notes are on the crystal's structure and ground state.", "Er is calculated as trivalent, with its 4f electrons held in the core, so their moment and levels are left out. Its PAW file is pslibrary's, regenerated with an added f projector that was set by agreement with VASP.", "The gap in r²SCAN is usually too narrow, but the 4f levels that are left out, above all Pr's and Tb's, can really lie inside a wide gap, and make the real one narrower still."], "structure": {"origin_choice": 2, "cell": {"a": 7.06, "c": 6.233}, "sites": [["Er", "4a", 0, 0.75, 0.125], ["V", "4b", 0, 0.25, 0.375], ["O", "16h", 0, 0.0646, 0.1996]], "relaxed_in": "r²SCAN", "starting_structure": "a measured one from the Crystallography Open Database", "slab": {"atoms": 60, "thickness_A": 23.4, "surface_cell": {"a": 5.89, "b": 5.89, "gamma": 106.3}}}, "values": {"surface_energy_J_per_m2": 1.1, "ionisation_energy_eV": 6.17, "electron_affinity_eV": 2.85, "ionisation_energy_hse06_eV": 6.87, "electron_affinity_hse06_eV": 2.39, "gap_at_face_eV": 3.1, "filled_surface_states_above_valence_top_eV": 0.23, "tensile_surface_stress_averaged_over_directions_N_per_m": -0.2, "outer_atoms_move_out_from_slab_middle_A": {"Er": -0.37}}, "ground_state": {"method": "r²SCAN", "program": "our DFT code", "energy_above_hull_meV_per_atom": 0, "magnetic_order_without_4f_moments": "none"}, "run_times": {"this_property": ["The learned potential PET-OMat, first guess at the structure, which DFT may not use (12 atoms): 18 s on 4 vCPUs (Intel Xeon).", "The learned potential PET-OMat, screening and relaxations of candidate slabs, 3 runs (at most 128 atoms): from 72 s (1 face) to 10 min (13 faces) on 16 vCPUs (AMD EPYC), summing to 14 min.", "Our DFT code, r²SCAN relaxation in a fixed cell, 6 runs (9 k-points, cell with vacuum): from 12 s (36 atoms, 5 steps) to 24 s (60 atoms, 5 steps) on 16 vCPUs (AMD EPYC), summing to 1.8 min.", "Our DFT code, r²SCAN single point, 7 runs: from 9 s (12 atoms, 80 k-points) to 26 s (36 atoms, 9 k-points, cell with vacuum) on 4 vCPUs (AMD EPYC), summing to 2.2 min.", "Our DFT code, r²SCAN single point, 5 runs (cell with vacuum): from 14 s (36 atoms, 16 k-points) to 24 s (60 atoms, 16 k-points) on 16 vCPUs (AMD EPYC), summing to 89 s.", "Our DFT code, r²SCAN single point with band energies, 3 runs (60 atoms, cell with vacuum): from 26 s (12 k-points, bands at 16 k-points) to 48 s (16 k-points, bands at 24 k-points) on 16 vCPUs (AMD EPYC), summing to 2.0 min.", "Our DFT code, r²SCAN single point with band energies, 2 runs (12 atoms, bands at 1 k-point): 6 s (32 k-points) and 6 s (45 k-points) on 4 vCPUs (AMD EPYC).", "Our DFT code, HSE06 single point with band energies (12 atoms, 32 k-points, bands at 1 k-point): 19 s on 16 vCPUs (AMD EPYC).", "Our DFT code, HSE06 single point, 3 runs (36 atoms, cell with vacuum): from 4.4 min (4 k-points) to 6.4 min (9 k-points) on 16 vCPUs (AMD EPYC), summing to 16 min.", "Together these used 9.5 vCPU-hours.", "These runs were for 3 cuts of its faces together."]}}